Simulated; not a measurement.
{"formula": "Sr2AlNbO6", "space_group": "Fm-3m", "property": "point defect", "of": {"defect": "Al vacancy"}, "method": {"name": "r²SCAN supercell at one k-point, searched from several starting structures in PBEsol, corrected for its size, and set against HSE06's band edges", "program": "VASP 6.6.1, with our DFT code for the band edges and the permittivity, and pydefect 0.10.1 for the correction"}, "notes": ["The remaining notes are on the crystal's structure and ground state.", "In a wide-gap oxide of Ti, V, Nb, Ta, Mo or W, the gap in r²SCAN is typically 0 to 15% below the measured edge of absorption, by our tests."], "caution": "Some of these results are doubtful; see the notes after them.", "values": {"host_band_gap_eV": 4.51, "stable_charges": [3, 2, 1, -3], "further_charges_may_be_stable": true, "transition_levels": [{"charges": "+3/+2", "above_valence_band_eV": null, "below_conduction_band_eV": null}, {"charges": "+2/+1", "above_valence_band_eV": null, "below_conduction_band_eV": null}, {"charges": "+1/-3", "above_valence_band_eV": 1.06, "below_conduction_band_eV": 3.45}], "formation_energy_with_fermi_level_at_valence_band_top_eV": {"+3": null, "+2": null, "+1": 4.73, "0": 5.89, "-1": 7.51, "-3": 8.98}, "formation_energy_with_fermi_level_in_mid_gap_eV": 2.21, "growth_for_these_energies": {"favours_the_defect": "most", "chemical_potentials_from_elements_at_0_K_eV": {"Al": -7.44}, "in_equilibrium_with": ["O₂ gas at 1000 K and 1 bar", "solid Sr₄Nb₂O₉ from the Materials Project"]}, "opposite_growth": {"chemical_potentials_from_elements_at_0_K_eV": {"Al": -1.33}, "in_equilibrium_with": ["elemental Nb", "solid Sr₃Al₄O₉ (structure by analogy)"], "adds_to_formation_energy_eV": 6.11}, "unpaired_electrons": {"+3": 0, "+2": 1, "+1": 0, "-3": 0}}, "structure": {"cell": {"a": 7.788}, "sites": [["Sr", "8c", 0.25, 0.25, 0.25], ["Al", "4a", 0, 0, 0], ["Nb", "4b", 0.5, 0.5, 0.5], ["O", "24e", 0.2455, 0, 0]], "relaxed_in": "r²SCAN", "starting_structure": "a calculated one from the Materials Cloud three-dimensional crystals database, as copied in the data set Massive Atomic Diversity"}, "ground_state": {"method": "r²SCAN", "program": "our DFT code", "energy_above_hull_meV_per_atom": 0, "magnetic_order": "none"}, "notes_on_the_results": {"notes": ["Charges from +3 to −3 were calculated, in a supercell of 60 atoms whose images lie 9.5 Å apart. There, at one mean-value k-point, away from Γ, VASP relaxed 31 defect structures with PBEsol, and then, with r²SCAN, the best at each charge that the defect held. A relaxation stops, often at its first step in the second functional, once it is predicted to gain under 4 meV more in the first or 8 meV in the second, and that gain is counted. One that runs out of steps may have up to 50 meV left. The size correction (after Kumagai and Oba) uses a static permittivity of 26.", "Aligned by the mean electrostatic potential, HSE06's valence-band top lies 0.76 eV below r²SCAN's, and its conduction-band bottom 0.31 eV above r²SCAN's, whose gap is 3.44 eV with the supercell's settings. Unless it is said below, a deep level stays put while those edges move, so its depth changes by that edge's shift.", "The level (+1/−3) is where those two charges cross, but the charge −2 may be stable between them, since not every starting structure settled in the search for a distortion that traps its hole. Whatever that state's energy, the charges −1 and −3 cross 0.74 eV above the valence-band top and 3.78 eV below the conduction-band bottom. The charge of +1 may not be stable at all, since the state at a charge of −2 may lie lower.", "At a charge of −3, its 6 nearest O (at first 1.91 Å away) move about 0.15 Å outwards. At a charge of +1, one O atom nearby moves 1.6 Å, and then has 2 O at 1.46 Å. At a charge of +2, with one unpaired electron and 72% of the atoms' spin on three O, one O atom nearby moves 1.6 Å, and then has 2 O at 1.36 Å. At a charge of +3, one O atom nearby moves 1.7 Å, into the empty site, and then has 2 O at 1.40 to 1.50 Å, while one other O atom moves 1.2 Å, and 4 atoms have between them formed 3 O–O bonds of 1.40 to 1.50 Å.", "At a charge of −1 it or the atoms near it can rearrange, but the best such structure that was found misses being stable by 0.65 eV where it comes nearest: its 6 nearest O (at first 1.91 Å away) move by up to 0.2 Å outwards and 0.2 Å inwards, and two O have formed a bond of 1.51 Å.", "At a charge of −1 or above, the vacancy's holes can bond the anions around it in many ways. So further starting structures brought those anions together, or moved one towards the empty site. The most promising new structures, if any, were also relaxed in r²SCAN, and count where it finds them clearly lower. A still lower one isn't ruled out. Not every starting structure settled in the search for a distortion that traps a hole at a charge of −3, so a lower state at a charge of −2 may have been missed.", "Where this defect's charge is +3, +2 or +1, an atom has left its site, or a carrier lies some way off, so the defect has no clear centre. The size correction's point charge is then put at whichever of several places, among the defect's parts, makes the correction largest. One point charge describes so extended a defect only roughly, so those energies and their levels are less sure.", "These further numbers aren't settled. By r²SCAN's own states, at +3, +2, +1, 0, −1 and −3, (+1/−3) lies 1.06 eV above the valence-band top. At a charge of −2 the search for a trapped hole found one that is bound by 1.08 eV, but without the hole that structure relaxes in PBEsol to 0.33 eV below the counted one at −3. The distortion that traps the hole costs 1.11 eV, so that its light would peak at 2.32 eV. With a calculated band mass of 1.8 free-electron masses, a hydrogen-like model would bind the hole at a charge of −2 by roughly 0.34 eV, though it doesn't hold for so tight an orbit.", "With the Fermi level at the valence-band top, Nb on Al's site and a distant vacancy of Nb together may cost less, so there this vacancy may turn into such a pair.", "O₂ is taken as no richer than at 1000 K and 1 bar, and all else is at 0 K. With the Fermi level less than 1.52 eV below the conduction-band bottom its energy is below zero, so it would form until it had pushed the Fermi level back.", "The level (+3/+2) lies inside r²SCAN's own valence band, and would leave the gap if it moved with that edge to HSE06's. The level (+2/+1) lies inside r²SCAN's own valence band, and would leave the gap if it moved with that edge to HSE06's. By this method, the last hole at a charge of +3 is bound hardly more deeply, if at all, than one that traps itself in the perfect crystal, which gains perhaps 0.22 eV with its self-interaction avoided. So it may belong or pass to the host, and that charge may not be stable. The charge +2 is stable by only 0.12 eV, which is within this method's error, so it may not be stable at all. Only the nearest neighbours are listed, so longer bonds may be left out. In such a compound of Nb, HSE06's gap may be too wide as well as too narrow, and the levels' depths err with it. The edges' error also passes into the formation energies of charged states, and of those with a shallow or localised carrier.", "At one or more charges, the potentials at the distant atoms, on which the correction for the supercell's size is aligned, disagree among themselves. So that correction is unusually uncertain there, and the values that it's likeliest to spoil aren't given."], "on_the_method": {"known_error": "This sort of defect wasn't checked systematically, but donors' levels deeper than 0.1 eV were 0.4 eV from measured ones on average, and anion vacancies' 0.6 eV; formation energies were 0.5 eV off for Schottky and Frenkel pairs, nearly all in halides, and a like calculation of neutral oxygen vacancies was 0.8 eV off."}}, "run_times": {"this_property": ["Our DFT code, r²SCAN single point (10 atoms, 4×4×4 k-mesh): 4 s on 4 vCPUs (Intel Xeon 6975P-C).", "Our DFT code, HSE06 single point (10 atoms, 4×4×4 k-mesh): 8 s on 16 vCPUs (Intel Xeon).", "Our DFT code, r²SCAN single point with band energies (10 atoms, 6×6×6 k-mesh, bands at 4 k-points): 6 s on 4 vCPUs (Intel Xeon 6975P-C).", "Our DFT code, r²SCAN DFPT Γ-point phonons, permittivity and Born charges with their ground state (10 atoms, 4×4×4 k-mesh, further k-points of its own for the field's response): 24 s on 4 vCPUs (AMD EPYC).", "pydefect, finite-size charge corrections, 37 runs: 2 to 3 s each on 4 vCPUs, summing to 99 s.", "Its runs, timed or not, include those on the perfect crystal, and any on an element, but not those behind its hull of competing phases."]}}